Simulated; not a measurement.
{"formula": "Zr2Au3Al", "space_group": "Fmmm", "property": "electric field gradients and quadrupole couplings", "method": {"name": "r²SCAN", "program": "dft", "known_error": "These runs use's own PAW data, which differ from the ground state's."}, "notes": ["The gradients are for atoms at rest. Vzz is the tensor's principal value of largest size. A coupling is the size of eQVzz/h, for the isotope's tabulated quadrupole moment Q (Stone, IAEA, INDC(NDS)-0833, 2021). A site's number counts its element's sites in the structure's order.", "Spin–orbit coupling is left out, which can move the gradients at and beside Au. In our tests it moved some heavy elements' by next to nothing, and Bi's in Bi₂Se₃ by over half."], "caution": "Some of these results are doubtful; see the notes after them.", "values": {"sites": {"Zr1": {"Vzz_1e21_V_per_m2": -2.65, "asymmetry": 0.81, "isotope": "91Zr", "quadrupole_coupling_size_MHz": 11.3, "highest_NQR_line_MHz": 3.08}, "Zr2": {"Vzz_1e21_V_per_m2": 1.59, "asymmetry": 0.36, "isotope": "91Zr", "quadrupole_coupling_size_MHz": 6.78, "highest_NQR_line_MHz": 1.99}, "Au1": {"Vzz_1e21_V_per_m2": 19.8, "asymmetry": 0.23, "Vzz_axis": "along a", "isotope": "197Au", "quadrupole_coupling_size_MHz": 262, "highest_NQR_line_MHz": 132}, "Au2": {"Vzz_1e21_V_per_m2": 25.9, "asymmetry": 0.18, "Vzz_axis": "along a", "isotope": "197Au", "quadrupole_coupling_size_MHz": 343, "highest_NQR_line_MHz": 172}, "Al": {"Vzz_1e21_V_per_m2": 3.22, "asymmetry": 0.21, "isotope": "27Al", "quadrupole_coupling_size_MHz": 11.4, "highest_NQR_line_MHz": 3.39}}}, "structure": {"cell": {"a": 5.893, "b": 9.276, "c": 16.044}, "sites": [["Zr", "8f", 0.25, 0.25, 0.25], ["Zr", "8g", 0.2451, 0, 0], ["Au", "8i", 0, 0, 0.1708], ["Au", "16m", 0, 0.2389, 0.4138], ["Al", "8i", 0, 0, 0.3325]], "relaxed_in": "r²SCAN", "starting_structure": "a calculated one from the Alexandria database"}, "ground_state": {"method": "r²SCAN", "program": "dft", "energy_above_hull_meV_per_atom": 35, "magnetic_order": "none"}, "notes_on_the_results": {"notes": ["By Löwdin's projections in the DFT code, Au1's d orbitals hold 9.53 electrons, and dxy + dx²−y² − (dxz + dyz)/2 − dz² is −0.03, with z along the axis of Vzz; Au2's d orbitals hold 9.58 electrons, and dxy + dx²−y² − (dxz + dyz)/2 − dz² is −0.07, with z along the axis of Vzz. These counts move charge from anions to cations, so they compare only between sites with like neighbours, and to about 0.03 electron. A positive imbalance makes Vzz more positive, but uneven p orbitals, which aren't counted, often outweigh it.", "The gradient at Au1 and Au2 is less sure than the known error says. Those of linear gold(I) were 11 to 38% too small, and those of square-planar gold(III) up to 1.9 mm/s off, most of all where the measured one is near zero.", "At Zr1, Zr2 and Al, a coarser mesh of k-points may change the gradient by up to a quarter, or by 0.04 × 10²¹ V/m² where it is small.", "Where the asymmetry is near 1, Vzz's sign and axis say little."]}, "run_times": {"this_property": ["r²SCAN single point with electric field gradients (12 atoms, 1,008 k-points): 91 s on 4 vCPUs (Intel Xeon).", "r²SCAN single point with electric field gradients on a coarser k-mesh as a check (12 atoms, 405 k-points): 44 s on 4 vCPUs (Intel Xeon).", "r²SCAN single point (12 atoms, 405 k-points): 44 s on 4 vCPUs (AMD EPYC).", "Together these used 12 vCPU-minutes."]}}